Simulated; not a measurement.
{"formula": "Cs5AuBr4", "space_group": "I4/mmm", "property": "lattice thermal conductivity", "of": {"temperature_K": 300}, "method": {"name": "the phonons' Boltzmann equation with three-phonon, four-phonon and isotope scattering, and wave-like tunnelling between branches, on forces from r²SCAN+rVV10", "program": "The DFT code, phono3py 4.13 and FourPhonon 1.3, with our own scripts for the force constants", "known_error": "In our tests near 300 K, some in PBEsol, crystals that were too anharmonic for this method or had imaginary modes came out at 0.3 to 4 times the measured value."}, "notes": ["The crystal is taken as perfectly ordered, and any mixing of its elements on one kind of site, as in a solid solution, would usually lower the conductivity, and greatly if their masses differ widely.", "An element's sites are numbered in the order in which the structure lists them.", "Wavevectors q are in the reciprocal axes of the conventional cell.", "The values leave out spin–orbit coupling.", "The remaining notes are on the crystal's structure and ground state.", "In our tests on compounds of Rh, Ir, Pd, Pt or Au with oxygen or a halogen, the gap in r²SCAN+rVV10 was typically 30 to 50% narrower than HSE06's, which may itself be too wide."], "caution": "Some of these results are doubtful; see the notes after them.", "values": {"conductivity_W_per_m_K": null}, "structure": {"cell": {"a": 5.096, "c": 36.034}, "sites": [["Cs", "2a", 0, 0, 0], ["Cs", "4e", 0, 0, 0.1999], ["Cs", "4e", 0, 0, 0.4004], ["Au", "2b", 0, 0, 0.5], ["Br", "4e", 0, 0, 0.0998], ["Br", "4e", 0, 0, 0.3002]], "relaxed_in": "r²SCAN+rVV10", "starting_structure": "a calculated one from the Alexandria database"}, "ground_state": {"method": "r²SCAN+rVV10", "program": "dft", "energy_above_hull_meV_per_atom": 56, "magnetic_order": "none"}, "notes_on_the_results": {"notes": ["The conductivity isn't settled, since in displacements as large as thermal motion's at 300 K the cubic forces are 36.6% of the harmonic ones, and we trust force constants of the lattice at rest only up to 30%. Its phonons' widths are on average 5.5% of their frequencies. The fitted force constants give no imaginary phonon.", "The solution itself came to 1.26 W/(m K), as a mean over directions. That and the figures below may be far off, and count as no values. In our tests, crystals that were too anharmonic mostly came out at 0.4 to 0.9 times their measured conductivities, but CuI at 4 times. The force constants were fitted to the forces in 82 randomly displaced supercells, with Born charges found by perturbation theory with r²SCAN.", "By direction, the solution came to 1.43 W/(m K) in the plane of a and b, and 0.91 along c.", "The heat capacity is 0.88 MJ/(m³ K). In displacements as large as classical thermal motion's, the cubic forces are 37% of the harmonic ones. The strongest bonds set that figure, which says little of a loosely held atom. Over all the modes, most of which carry little heat, the phonons' widths are on average 5.5% of their frequencies, and would be 2.7% without four-phonon scattering. Four-phonon collisions make 23% of the scattering of those that carry the heat.", "Half of the heat is carried by phonons below 28 cm⁻¹, and nine tenths below 50, in a spectrum that reaches 109. Half is carried by free paths of over 8.7 nm, in modes that hold 9.0% of the heat capacity. Half is carried by phonons that are faster than 1.4 km/s, and half by those that live longer than 5.8 ps. These medians follow whichever modes still carry the heat, so more scattering can raise them.", "By frequency, in steps of 10 cm⁻¹ from zero, the shares of the heat are 5, 24, 25, 23, 13 and 5%, with 5% above 60. By branch, counted from the lowest at each wavevector, the first 6 carry 14, 12, 12, 7, 7 and 6%, and the other 24 together 42%.", "These are the 8 modes with the largest shares of the heat on this mesh of 1,014 wavevectors, each with its number of equivalent wavevectors, its frequency, speed and lifetime, and their joint share: branch 3 at q = (1/13, 0, 1/3), ×8, 11 cm⁻¹, 1.7 km/s, 37 ps, 1.2%; branch 1 at q = (1/13, 0, 0), ×4, 5 cm⁻¹, 0.86 km/s, 170 ps, 0.9%; branch 3 at q = (1/13, 0, 0), ×4, 11 cm⁻¹, 1.9 km/s, 27 ps, 0.7%; branch 2 at q = (1/13, 1/13, 1/3), ×8, 11 cm⁻¹, 2.2 km/s, 14 ps, 0.7%; branch 1 at q = (1/13, 1/13, 1/3), ×8, 8 cm⁻¹, 0.83 km/s, 96 ps, 0.6%; branch 1 at q = (2/13, 1/13, 1/3), ×16, 12 cm⁻¹, 1.8 km/s, 13 ps, 0.6%; branch 2 at q = (2/13, 1/13, 1/3), ×16, 14 cm⁻¹, 1.6 km/s, 15 ps, 0.5%; branch 1 at q = (1/13, 0, 1/3), ×8, 9 cm⁻¹, 2.0 km/s, 12 ps, 0.5%. The modes nearest Γ also stand for the longer waves that the mesh misses, so their shares, and those of the lowest frequencies, depend on the mesh. The four-phonon rates are sampled at random, so the lifetime and share of a mode that is scattered mostly that way can be far off.", "It would be 36% higher without four-phonon scattering, the same with one isotope of each element, and 2% lower by relaxation times, which treat every collision as resisting the flow. Tunnelling between modes gives 12% of it, or 0.15 W/(m K), which is left out of the shares of the heat above. Our own correction for the longest sound waves, which phono3py's mesh samples poorly, gives 2% of the conductivity. In grains of 100 nm, whose walls scatter every phonon, it is 1.14 W/(m K), or 90% as much. That includes 0.15 W/(m K) of tunnelling, which was calculated again with the walls' scattering added to the modes' widths. Of the heat in those grains, tunnelling aside, half is carried below 30 cm⁻¹ and nine tenths below 51, and the lowest three branches carry 35%. With tunnelling, the conductivity within such a grain is 1.29 W/(m K) along a, 1.29 along b and 0.83 along c. Tunnelling isn't calculated again for the mean values without four-phonon scattering and with one isotope of each element, but is held at 0.15 W/(m K).", "By the fitted force constants, the lowest optical mode at Γ is 11 cm⁻¹, moving the atoms mostly perpendicular to c, with 48% of its kinetic energy on Cs (26% on Cs2 and 22% on Cs1), 36% on Au and 16% on Br (16% on Br2); and the lowest mode of the waves that double the cell, at the zone-boundary point q = (0, 0, 1), is 6 cm⁻¹, moving the atoms mostly perpendicular to c, with 49% of its kinetic energy on Cs (23% on Cs1 and 22% on Cs3), 35% on Au and 16% on Br (13% on Br1). Under 40 cm⁻¹ the fit can be off by tens of cm⁻¹, and can hide a weak instability. A mode can be low because its atoms are heavy, so these shares needn't show which atom is held most loosely.", "At 300 K its phonons are strongly damped. Heat then also shifts their frequencies, which is left out, and can change the value by a third or more.", "In its harmonic spectrum, by frozen waves, a mode at Γ or on the zone's boundary is too soft, beside the calculation's noise, to be sure of its frequency or that it's real."]}, "run_times": {"this_property": ["Drawing of randomly displaced supercells: 1 s on 4 vCPUs (AMD EPYC).", "r²SCAN+rVV10 single point, 26 runs: from 22 s (30 atoms, 4 k-points) to 55 s (40 atoms, 2 k-points) on 4 vCPUs (Intel Xeon), summing to 14 min.", "r²SCAN+rVV10 single point, 60 runs: from 5 s (50 atoms, 2 k-points) to 57 s (50 atoms, 4 k-points) on 16 vCPUs, summing to 16 min.", "r²SCAN DFPT permittivity and Born charges with their ground state (10 atoms, 49 k-points, further k-points of its own for the field's response): 21 s on 16 vCPUs (Intel Xeon).", "phono3py and FourPhonon, phonon Boltzmann transport with three-phonon scattering and randomly sampled four-phonon processes, after a fit of force constants to given forces (10 atoms, 1,014 three-phonon q-points): 4.0 min on 16 vCPUs (AMD EPYC).", "Together these used 6.4 vCPU-hours."]}}